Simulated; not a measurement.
{"title": "HCl breaking the Si–O back bond of (*O)₂Si(CH₃)₂, on amorphous SiO₂ with 4.1 Si–CH₃ per nm², at site 2", "sort": "cleavage of a back bond", "process": "chemical etching, by neutral molecules or atoms in a vacuum, with no ions, light or solvent", "equation": "(*O)₂Si(CH₃)₂ + HCl(g) → (*O)SiCl(CH₃)₂ + *OH", "notation": "A star marks an atom that is bound to the rest of the solid, a dot a dangling bond, and (g) one molecule or atom in the gas.", "surface": "amorphous SiO₂ with 4.1 Si–CH₃ per nm². The values are those of this slab's site 2 alone, and a glass's other sites can differ widely, even with the same formula.", "molecules": ["HCl, hydrogen chloride"], "series": [{"series": "A molecule breaks one of a surface atom's bonds (the proton's relay: none; the surface: amorphous SiO₂ with 4.1 Si–CH₃ per nm²; the site: 2; the bond: to *O (a back bond); the atom's end groups: (CH₃)₂; the atom's bonds to the solid: 2)", "what_changes": "the etchant", "here": "HCl"}], "method": {"slab": "The slab was cut from a glass that the learned potential PET-MAD-S 1.6 quenched from the melt, and that r²SCAN+rVV10 relaxed to zero stress. Its lower part is held, and the cut bonds there are capped with H or OH. That potential chose which silanols to condense, and annealed the top, and r²SCAN+rVV10 then chose among several forms. CH₃ took the place of every silanol's OH, and one Si bears two. For this record DFT relaxed all but the 34 held atoms of the slab's 113 (Si₂₉C₆H₂₄O₅₄), in a periodic cell of 12.05 by 12.04 Å at 91° (1.45 nm²) that is 25 Å high. The cell's sides and the held atoms' places were set beforehand, with our DFT code, another plane-wave PAW code.", "dft": "Plane-wave PAW DFT in VASP 6.6.1, with a cutoff of 500 eV, the Γ point alone, Gaussian smearing of 0.01 eV and a dipole correction. Each gas is one molecule in a box, at the same cutoff. The PAW datasets are VASP's C_GW_new, Cl_h, H_GW, O_GW_new and Si, whose projectors are applied in real space on slabs. Structures were converged on r²SCAN+rVV10's own forces, to 0.03 eV/Å unless a doubt says otherwise, by our optimiser, in which a learned potential only chooses the next point. Each energy is then a single point from a fresh start, with its total moment held at a whole number. Where a closed shell on a slab had orbitals that polarise easily, or a narrow gap, a start with opposed moments was tried too, and a triplet if that won, if the gap was narrow or, in r²SCAN+rVV10, if one atom had filled and empty levels close together. A molecule with a small gap was tried at other total moments. Other methods began from r²SCAN+rVV10's moments, and on a slab kept an open shell's total. The lowest state is given, and that search can miss a lower one. The values in HSE06-D3(BJ), rev-vdW-DF2 and RPBE are such single points on r²SCAN+rVV10's structures, and not those methods' own minima or saddles. RPBE has no dispersion term, so can put a state that dispersion binds, as it does a large adsorbed molecule, far too high. Short launches in RPBE start each run, seed its spins, and print the charges of r²SCAN+rVV10's orbitals, which they then hold still. Their energies and forces, of which VASP can warn, aren't used. HSE06's exact exchange is on VASP's coarser grid (PRECFOCK = Fast), which by an estimate puts about 1% of such cases off by 0.02 to 0.05 eV, or over 10% of a small value.", "search": "Paths were searched with the potential PET-MAD (PET-MAD-S 1.6, learned from r²SCAN without spin), with D3(BJ) added. From 2 choices of reacting atoms it relaxed 106 poses with the bonds half made, tried to climb from 12 of them to saddles, and drove the bonds from 10 other starts, and found 19 paths, repeats included. 5 of the lowest paths were then tried in DFT. The record gives one that runs downhill from the gas if there is one, and otherwise the lowest, preferring those without side reactions. Each saddle has a negative curvature in DFT, and was followed down on both sides. A lower path, or another reaction altogether, may exist. Any barrier between the gas and the path's start wasn't searched for in DFT. Beside those counts, a second search from 25 new starts, with another learned potential, offered DFT two further paths. The lowest product was also sought by a second search, from new starts.", "clusters": "A value “on a cluster” is the slab's in HSE06-D3(BJ), plus the named method's less HSE06-D3(BJ)'s on C2H11ClO2Si2, which is cut from each structure around the reacting atoms, with H on its 4 cut bonds. A gas is its own cluster. Those runs are PySCF's, all-electron and scalar-relativistic (X2C), with density fitting and no counterpoise correction. The functionals are in x2c-TZVPPall with added diffuse functions, and the VV10 and rVV10 terms are evaluated on densities that were converged without them. CCSD(T) is on restricted Hartree–Fock orbitals in x2c-TZVPPall, with a frozen core, and without the empty natural orbitals that MP2 and HSE06 hardly fill. MP2 adds those orbitals and the step to x2c-QZVPPall with diffuse functions, without extrapolating. Whatever the cluster leaves out, such as most of a molecule's binding by dispersion, stays the hybrid's. As a test of the cut, the change from r²SCAN+rVV10 to HSE06-D3(BJ) in the barrier differs by 0.03 eV between cluster and slab, or 2% of that value. In six steps of deposition, ωB97M-V's values on a cluster lay a mean 0.07 eV (6%) from its values on the whole slab in our DFT code, mostly binding more, and 0.19 eV (25%) for one adsorption.", "zero_point_terms": "They are harmonic, from the vibrations of 14 atoms at and around the reacting bonds, with all the others held. DFT's are from central differences of 0.03 Å, which soften the turning of an X–H, so that a free H₂'s or HF's reads up to about 200i cm⁻¹. "}, "known_errors": ["Where 17 saddles from the same search were set against experiments, mostly for small molecules on silicon and metals, r²SCAN+rVV10's energy from the gas was off by 0.38 eV on average (70% of their mean size), and too low in 16. Against seven measured activation energies of eliminations from silanes, halodisilanes and germanes in the gas, r²SCAN+rVV10 with zero-point terms was off by 0.18 eV on average (8%), and missed our mark on the changes between like reactions (0.28 eV off, or about 100% of their mean size). On those molecules ωB97M-V (7%) and CCSD(T) (5%) met our marks. The highest step of one atom's removal didn't predict the measured activation energies of eight whole etches of Si and SiO₂, and missed our mark. Three of those, all by halogens or their atoms, had a stage for which no path to a stable product was found, and the other five were off by 0.8 eV on average (about 80%). These checks, and any counts of repeated searches, are from calculations in our DFT code, another code. The quickest 26 of 28 steps that were searched afresh in both codes had the same sort of outcome, though in one a search found only a part of the path. Their r²SCAN+rVV10 barriers and other energies differed by a mean 0.018 eV (under 2%), and by at most 0.05 eV but for two reaction energies (0.13 and 0.28 eV), whose searches probably found different products. The other 2 weren't compared.", "In a random 44 steps with a whole barrier, a harder search from another seed moved that by a mean 0.04 eV (3%), and lowered no highest saddle by over 0.05 eV, but in two it found only a barrier 0.3 or 0.5 eV (5 or 48%) higher. Of eight with a partial or stray path, it lowered one by 1.05 eV (75% of those barriers' mean). Of 11 with no barrier, it gave a saddle in one. ", "Energies are electronic ones, extrapolated to no smearing, with no zero-point, thermal or entropy terms and no spin–orbit coupling. They hold for this slab and coverage, and the slab's size wasn't varied for this case."], "doubts": ["This is one patch of 1.5 nm² of one glass, whose sites differ from each other and from other patches'. It has strained small rings, and hollows about 5 Å deep. Its CH₃ are crowded, so taking one off can also release strain."], "reacting_bonds": {"mechanism_searched": "The reacting Si atom gains Cl, and the O atom from which it parts gains H.", "site_and_mechanism": "directly", "bonds_to_form": ["Si72–Cl114", "O70–H115"], "bonds_to_break": ["Cl114–H115", "Si72–O70"]}, "outcome": "One saddle was found on the path.", "values": [{"quantity": "barrier", "definition": "The energy of the saddle less that of the path's start.", "eV": {"r²SCAN+rVV10": 1.38, "CCSD(T) on a cluster": 1.55, "HSE06-D3(BJ)": 1.41, "rev-vdW-DF2": 1.28, "RPBE": 1.52, "ωB97M-V on a cluster": 1.42}, "agreement": "The slab's 3 methods with dispersion span 0.13 eV, or 9% of r²SCAN+rVV10's value.", "zero_point_term_to_add_eV": {"r²SCAN+rVV10": 0.08}}, {"quantity": "saddle's energy from the gas", "definition": "The energy of the saddle less that of the reactants apart. It's negative where the saddle lies below the gas's level.", "eV": {"r²SCAN+rVV10": 1.06, "CCSD(T) on a cluster": 1.26, "HSE06-D3(BJ)": 1.08, "rev-vdW-DF2": 0.97, "RPBE": 1.48, "ωB97M-V on a cluster": 1.12}, "agreement": "The slab's 3 methods with dispersion agree on the sign, and span 0.11 eV, or 10% of r²SCAN+rVV10's value. RPBE, without dispersion, has the same sign as r²SCAN+rVV10.", "zero_point_term_to_add_eV": {"r²SCAN+rVV10": 0.12}}, {"quantity": "reverse barrier", "definition": "The energy of the saddle less that of the path's end.", "eV": {"r²SCAN+rVV10": 0.69, "CCSD(T) on a cluster": 0.8, "HSE06-D3(BJ)": 0.75, "rev-vdW-DF2": 0.62, "RPBE": 0.67, "ωB97M-V on a cluster": 0.74}, "agreement": "The slab's 3 methods with dispersion span 0.13 eV, or 19% of r²SCAN+rVV10's value.", "zero_point_term_to_add_eV": {"r²SCAN+rVV10": 0.0}}, {"quantity": "adsorption energy", "definition": "The energy of the path's start less that of the reactants apart. It's negative where the gas binds, before it reacts. Only places near the reacting sites were searched.", "eV": {"r²SCAN+rVV10": -0.32, "CCSD(T) on a cluster": -0.29, "HSE06-D3(BJ)": -0.33, "rev-vdW-DF2": -0.31, "RPBE": -0.04, "ωB97M-V on a cluster": -0.3}, "agreement": "The slab's 3 methods with dispersion agree on the sign, and span 0.02 eV, or 6% of r²SCAN+rVV10's value. RPBE, without dispersion, has the same sign as r²SCAN+rVV10.", "zero_point_term_to_add_eV": {"r²SCAN+rVV10": 0.04}}, {"quantity": "reaction energy", "definition": "The energy of the path's end less that of the reactants apart. It's negative where the step releases energy. The product is the minimum in which this path ends, and may not be the lowest.", "eV": {"r²SCAN+rVV10": 0.37, "CCSD(T) on a cluster": 0.46, "HSE06-D3(BJ)": 0.33, "rev-vdW-DF2": 0.35, "RPBE": 0.81, "ωB97M-V on a cluster": 0.38}, "agreement": "The slab's 3 methods with dispersion agree on the sign, and span 0.04 eV, or 11% of r²SCAN+rVV10's value. RPBE, without dispersion, has the same sign as r²SCAN+rVV10.", "zero_point_term_to_add_eV": {"r²SCAN+rVV10": 0.12}}, {"quantity": "reaction energy to the lowest product found", "definition": "The same equation's energy, to the lowest product of a separate search over sites and conformers, which a learned potential proposed and DFT relaxed. No path to that product was calculated. This case's series take this value. Its route or site: directly. In it O60 is bonded to H115 and Si46; Si72 is bonded to O70, C110, C98 and Cl114; Cl114 is bonded to Si72; H115 is bonded to O60.", "eV": {"r²SCAN+rVV10": -0.76, "HSE06-D3(BJ)": -0.82, "rev-vdW-DF2": -0.84, "RPBE": -1.13}, "agreement": "The slab's 3 methods with dispersion agree on the sign, and span 0.08 eV, or 11% of r²SCAN+rVV10's value. RPBE, without dispersion, has the same sign as r²SCAN+rVV10."}], "rate_constants": {"about": "log₁₀ of rates in s⁻¹ over one saddle at one site, by harmonic transition-state theory. Each takes its method's energies, and r²SCAN+rVV10's quantum vibrations of the atoms that the zero-point terms cover, with those under 50 cm⁻¹ raised to that. The spread is that of the methods with dispersion. It isn't the whole error, since tunnelling, other paths, anharmonic motion and the other atoms' entropy are left out. None is given where a barrier is too low for the theory, or from a molecule that the method binds by under 3kT. They haven't been checked against measurements, and aren't rates of growth or etching.", "tables": [{"of": "From the gas over the saddle. It's for a free site and an ideal gas at 1 Torr, and holds while adsorbed molecules mostly desorb again. None is given where they would mostly fill the site.", "rates": [{"celsius": 25, "log10_per_second": {"r²SCAN+rVV10": -17.3, "CCSD(T) on a cluster": -20.7, "HSE06-D3(BJ)": -17.6, "rev-vdW-DF2": -15.8, "RPBE": -24.4, "ωB97M-V on a cluster": -18.4}, "spread_in_decades": 4.9}, {"celsius": 250, "log10_per_second": {"r²SCAN+rVV10": -8.9, "CCSD(T) on a cluster": -10.8, "HSE06-D3(BJ)": -9.0, "rev-vdW-DF2": -8.0, "RPBE": -12.9, "ωB97M-V on a cluster": -9.5}, "spread_in_decades": 2.8}, {"celsius": 600, "log10_per_second": {"r²SCAN+rVV10": -4.3, "CCSD(T) on a cluster": -5.4, "HSE06-D3(BJ)": -4.4, "rev-vdW-DF2": -3.7, "RPBE": -6.7, "ωB97M-V on a cluster": -4.6}, "spread_in_decades": 1.7}]}, {"of": "From the path's start over the saddle. The molecule can desorb instead, so this doesn't rank gases by how readily they react.", "rates": [{"celsius": 25, "log10_per_second": {"r²SCAN+rVV10": -12.9, "CCSD(T) on a cluster": -15.8, "HSE06-D3(BJ)": -13.5, "rev-vdW-DF2": -11.3, "RPBE": null, "ωB97M-V on a cluster": -13.7}, "spread_in_decades": 4.5}, {"celsius": 250, "log10_per_second": {"r²SCAN+rVV10": -2.5, "CCSD(T) on a cluster": -4.1, "HSE06-D3(BJ)": -2.8, "rev-vdW-DF2": -1.5, "RPBE": null, "ωB97M-V on a cluster": -2.9}, "spread_in_decades": 2.6}, {"celsius": 600, "log10_per_second": {"r²SCAN+rVV10": 3.0, "CCSD(T) on a cluster": 2.1, "HSE06-D3(BJ)": 2.8, "rev-vdW-DF2": 3.6, "RPBE": null, "ωB97M-V on a cluster": 2.8}, "spread_in_decades": 1.5}]}, {"of": "Backwards from the path's end over the saddle.", "rates": [{"celsius": 25, "log10_per_second": {"r²SCAN+rVV10": 0.4, "CCSD(T) on a cluster": -1.3, "HSE06-D3(BJ)": -0.5, "rev-vdW-DF2": 1.6, "RPBE": 0.9, "ωB97M-V on a cluster": -0.4}, "spread_in_decades": 2.9}, {"celsius": 250, "log10_per_second": {"r²SCAN+rVV10": 5.4, "CCSD(T) on a cluster": 4.4, "HSE06-D3(BJ)": 4.9, "rev-vdW-DF2": 6.1, "RPBE": 5.6, "ωB97M-V on a cluster": 5.0}, "spread_in_decades": 1.7}, {"celsius": 600, "log10_per_second": {"r²SCAN+rVV10": 8.0, "CCSD(T) on a cluster": 7.4, "HSE06-D3(BJ)": 7.7, "rev-vdW-DF2": 8.4, "RPBE": 8.2, "ωB97M-V on a cluster": 7.7}, "spread_in_decades": 1.0}]}]}, "states": {"about": "All of these are r²SCAN+rVV10's, unless a key names another method. An atom's number is its place in the cell, and a bonded neighbour is any atom within about 1.3 times the sum of the covalent radii, which at a saddle can be a mere contact. Energies count from the surface before the step, with any arriving gas far away. An imaginary wavenumber is from DFT's curvature along a direction that the optimiser's model gave, so its size is roughly a lower limit. Stiff vibrations are the harmonic ones above 1300 cm⁻¹, of the atoms around the reacting bonds alone. A slab's gap and edges are those of the whole thin slab at its k-points, surface states and underside included, so they aren't the material's own. Where a molecule has no bound empty level, its LUMO is a state of its box. The dipole is the whole cell's, and is positive where its positive end is on top. Bader's charges are from VASP's smooth valence density, in basins that critic2 found, and in tests lay up to 0.23 e from those of our DFT code (about 6% of Si's, and 10% of H's). ", "in_order": [{"state": "the surface before the step", "is": "a minimum", "lengths_Å": {"Si72–O70": 1.65}, "bonded_neighbours_Å": {"O70": "Si79 1.62, Si72 1.65", "Si72": "O60 1.64, O70 1.65, C98 1.84, C110 1.85"}, "bader_charges_e": {"O70": -1.63, "Si72": 3.02}, "gap_eV": {"r²SCAN+rVV10": 6.14, "HSE06-D3(BJ)": 6.96}, "band_edges_from_the_vacuum_eV": {"r²SCAN+rVV10": {"highest_filled": -7.25, "lowest_empty": -1.11}, "HSE06-D3(BJ)": {"highest_filled": -7.94, "lowest_empty": -0.98}}, "dipole_e_Å": 0.11, "angles_deg": {"Si72–O70–Si79": 124}}, {"state": "the arriving gas", "is": "a molecule of HCl", "lengths_Å": {"Cl114–H115": 1.28}, "stiff_vibrations_per_cm": [2979], "bonded_neighbours_Å": {"Cl114": "H115 1.28", "H115": "Cl114 1.28"}, "bader_charges_e": {"Cl114": -0.3, "H115": 0.3}, "homo_lumo_gap_eV": {"r²SCAN+rVV10": 7.79, "HSE06-D3(BJ)": 8.3}}, {"state": "the path's start", "is": "a minimum", "energy_eV": -0.32, "lengths_Å": {"Si72–Cl114": 4.26, "O70–H115": 1.94, "Cl114–H115": 1.3, "Si72–O70": 1.67}, "bonded_neighbours_Å": {"O70": "Si79 1.64, Si72 1.67", "Si72": "O60 1.64, O70 1.67, C98 1.84, C110 1.84", "Cl114": "H115 1.30", "H115": "Cl114 1.30"}, "bader_charges_e": {"O70": -1.62, "Si72": 3.02, "Cl114": -0.39, "H115": 0.36, "sum over the atoms from the gas": -0.02}, "gap_eV": {"r²SCAN+rVV10": 6.26, "HSE06-D3(BJ)": 7.11}, "dipole_e_Å": -0.14}, {"state": "the saddle", "is": "a saddle", "energy_eV": 1.06, "lengths_Å": {"Si72–Cl114": 2.42, "O70–H115": 0.99, "Cl114–H115": 2.01, "Si72–O70": 2.01}, "angles_deg": {"H115–Cl114–Si72": 63, "O70–Si72–Cl114": 74, "Cl114–H115–O70": 123, "Si72–O70–H115": 96}, "bonded_neighbours_Å": {"O70": "H115 0.99, Si79 1.69, Si72 2.01", "Si72": "O60 1.67, O70 2.01, C98 1.85, C110 1.87, Cl114 2.42", "Cl114": "Si72 2.42", "H115": "O70 0.99"}, "bader_charges_e": {"O70": -1.53, "Si72": 2.88, "Cl114": -0.74, "H115": 0.68, "sum over the atoms from the gas": -0.06}, "gap_eV": {"r²SCAN+rVV10": 5.46, "HSE06-D3(BJ)": 6.26}, "dipole_e_Å": -0.24}, {"state": "the path's end", "is": "a minimum", "energy_eV": 0.37, "lengths_Å": {"Si72–Cl114": 2.12, "O70–H115": 0.96, "Cl114–H115": 2.25, "Si72–O70": 3.22}, "bonded_neighbours_Å": {"O70": "H115 0.96, Si79 1.62", "Si72": "O60 1.63, C110 1.86, C98 1.87, Cl114 2.12", "Cl114": "Si72 2.12", "H115": "O70 0.96"}, "bader_charges_e": {"O70": -1.5, "Si72": 2.89, "Cl114": -0.77, "H115": 0.68, "sum over the atoms from the gas": -0.09}, "gap_eV": {"r²SCAN+rVV10": 6.18, "HSE06-D3(BJ)": 7.01}, "dipole_e_Å": 0.03}]}, "structures": {"about": "Positions in Å of the reacting groups and the atoms that hold them, with the vacuum along +z. The minima and saddles are r²SCAN+rVV10's. The slab is periodic in its plane, so two bonded atoms may be printed a cell apart.", "the path's start": "O60 8.08 6.00 13.07; O70 9.74 6.97 15.01; Si72 8.57 5.85 14.63; Si79 11.34 6.64 15.01; C98 9.48 4.25 14.76; C110 7.11 6.13 15.72; Cl114 9.41 8.66 17.72; H115 9.47 8.17 16.52", "the saddle": "O60 8.14 6.03 13.09; O70 9.67 7.09 14.84; Si72 8.16 5.77 14.74; Si79 11.30 6.63 14.91; C98 9.29 4.31 14.86; C110 6.31 5.72 14.98; Cl114 8.25 6.53 17.04; H115 9.41 7.49 15.72", "the path's end": "O60 7.81 5.96 13.03; O70 9.88 7.29 14.87; Si72 7.32 5.37 14.47; Si79 11.36 6.66 15.05; C98 8.89 4.50 15.01; C110 5.54 4.88 14.31; Cl114 7.11 6.82 16.01; H115 9.25 7.38 15.59"}, "run_times": ["search for the lowest product with the learned potential PET-MAD and D3(BJ) (115 atoms): 653 s on 16 vCPUs (AMD EPYC).", "search for the step's paths with the learned potential PET-MAD and D3(BJ) (115 atoms): 3,271 s on 16 vCPUs (AMD EPYC).", "starts for a second search with the learned potential PET-MAD and D3(BJ) (115 atoms): 438 s on 8 vCPUs (AMD EPYC).", "searches for saddles and their ends with a learned potential, and not DFT (115 atoms): 35 s on one shared H100.", "single points on a second search's paths with the learned potential PET-MAD and D3(BJ) (115 atoms): 103 s on 4 vCPUs (AMD EPYC).", "first guesses at the step's saddles with the learned potential PET-MAD and D3(BJ) (115 atoms): 416 s on 16 vCPUs (AMD EPYC).", "relaxations with a learned potential, and not DFT (115 atoms): 62 s on one shared H100.", "checks of the proposed structures with the learned potential PET-MAD and D3(BJ) (115 atoms): 27 s on 8 vCPUs (AMD EPYC).", "single points of a molecule or a capped cluster in HSE06-D3(BJ), ωB97M-V, r²SCAN+rVV10, in a triple-zeta basis, in PySCF, 5 runs (2 to 18 atoms): 6 to 170 s each on 8 vCPUs (AMD EPYC).", "CCSD(T) of a molecule or a capped cluster in a triple-zeta basis, with MP2 in a quadruple-zeta one, in PySCF, 2 runs (2 to 16 atoms): 8 to 217 s each on 8 vCPUs (AMD EPYC).", "CCSD(T) of a molecule or a capped cluster in a triple-zeta basis, with MP2 in a quadruple-zeta one, in PySCF, 3 runs (18 atoms): 258 to 314 s each on 16 vCPUs (AMD EPYC)."]}